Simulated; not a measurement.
{"fragment": "H2O", "formula": "H2O", "covered_by": "(EtCp)*, 3 in the cell, or 1.9 a nm²", "abbreviations": {"EtCp": "ethylcyclopentadienyl, C7H9"}, "face": "Ru(0001)", "about": "Part of a network of reactions for the thermal atomic layer deposition of Ru on itself. The slab was cut from the crystal at rev-vdW-DF2's lattice (a = 2.711, c = 4.276 Å), and is 6.4 Å thick, with its lowest 50% of atoms held. In rev-vdW-DF2's tests of this slab with Cl, CO and an adatom, a finer k-mesh than the energies' moved an energy of adsorption by up to 0.01 eV (0.5%), a wider cell (where the site was the same) by 0.01 eV (0.6%), and more held layers by 0.07 eV (3.3%), where the percentages are of those energies' mean size.", "method": "Plane-wave PAW DFT in our DFT code. rev-vdW-DF2 made the structures and vibrations, from starts that learned potentials proposed, and r²SCAN+rVV10, optB88-vdW and RPBE are single points on those structures. optB88-vdW is close kin to rev-vdW-DF2, so their agreement shows little. RPBE has no dispersion, so it binds large fragments too weakly, to the slab and to each other. A star marks what is adsorbed. Energies are electronic, with no zero-point energy unless they say so. PET-MAD ran with D3 dispersion. The slab is Ru100, with its lowest 50 atoms held, in a cell of 1.59 nm² by 25 Å, with a dipole correction. Its k-mesh is 2×2 shifted for structures and 3×3 shifted for energies, which are extrapolated from a Gaussian smearing of 0.2 eV. Each energy had a search for lower electronic states. rev-vdW-DF2's also tested for a magnet, and the other methods have spin only where it found one. In a bond or a structure the slab's atoms are marked (s) and the layer's (l), and z is from the slab's highest atom under the layer alone. Atoms count as bonded within 1.22 times the sum of their covalent radii plus 0.1 Å, and hollows of different stacking aren't told apart. Wavenumbers are with the slab held still, so by the reduced mass the stretch of a bond to one of its atoms is too low, by up to about half where that atom is much the lighter. The layer is held still too, so the stretch of a heavy atom's bond to one of its light atoms can be several times too low. The layer's copies are spectators, and whatever the equation names is added to them. Every structure has that same count, which stay whole on the slab but are arranged anew, and its energy is taken against the layer alone, as its own search arranged it, which needn't be the lowest way. What is added can squeeze the spectators into the rest of a small cell, which can cost more than on a wide face at this coverage. Only a metal atom that is added, bare or in a complex, may bond to spectators, and not if one of its ligands is their like. Any other bond to one counts as another species, and so as another step. Whether such a layer would form, or last at a process's temperature, isn't tested here.", "the_layer_alone_in_rev-vdW-DF2": {"copies_by_their_bonds": {"C to 1 Ru (×4); C to 2 Ru": 2, "C to 1 Ru (×5)": 1}}, "known_errors": ["Against 9 binding energies of H, O and small molecules on Ru, Rh and Ir, derived from measurements, the mean absolute error was 0.33 eV (29% of the mean size) in rev-vdW-DF2, 0.49 (43%) in r²SCAN+rVV10, 0.33 (29%) in optB88-vdW and 0.29 (25%) in RPBE. In rev-vdW-DF2, all of them were too strong. RPBE's error is mostly that of NH₃ and two alkanes, which it binds too weakly or not at all. In rev-vdW-DF2, 7 differences between them of over 0.2 eV (0.61 on average) were 25% off, and 100% had the right sign. So rev-vdW-DF2 missed our pass mark (0.2 eV and 25%, with differences under 50% off and 85% right in sign). Trends between faces are barely tested. No measured case had a halogen, a precursor or a large ligand, or was on Mo or a compound.", "That check is of clean faces. Among spectators only two values were checked, water's binding among O on Ru and CO's barrier to burning among O on Rh (with 0.44 of a layer, against the measured 0.5), and the mean absolute error was 0.18 eV (20% of the mean size) in rev-vdW-DF2, 0.33 (37%) in r²SCAN+rVV10, 0.18 (21%) in optB88-vdW and 0.27 (30%) in RPBE. These are too few for a pass.", "A lower arrangement may exist. A fragment that is no step's reactant has seldom had such a start.", "Of 161 random states and tops on covered faces, a search twice as long from another seed found one lower by over 0.1 eV for 29 (18%), by 1.12 eV at most, and only a higher one for 25. It found one for 1 of the 2 that had none.", "In 14 random cases with no spin in the narrower cells, VASP's r²SCAN+rVV10 gave the saddles' heights over their two ends within 0.008 eV of this program's on average (1.0% of their mean size), and 0.04 eV at worst."], "search": "The learned potential PET-MAD relaxed 69 starts, and then 32 changes to the lowest. Another learned potential relaxed the lowest again. DFT relaxed 4 of the proposed structures.", "reaction": "H2O(g) → H2O*", "its_energy_eV": {"covered": {"rev-vdW-DF2": -0.48, "r²SCAN+rVV10": -0.6, "optB88-vdW": -0.49, "RPBE": 0.17, "range": "0.77 eV, 177% of their mean size (0.12 eV without RPBE)", "signs": "differ, but only by RPBE's"}, "clean": {"rev-vdW-DF2": -0.61, "r²SCAN+rVV10": -0.74, "optB88-vdW": -0.61, "RPBE": -0.17}}, "rise_from_the_clean_face_eV": {"rev-vdW-DF2": 0.13, "r²SCAN+rVV10": 0.15, "optB88-vdW": 0.12, "RPBE": 0.34, "range": "0.22 eV, 119% of their mean size (0.03 eV without RPBE)", "signs": "agree"}, "in_rev-vdW-DF2": {"bonded": "O to 1 Ru", "bonded_on_the_clean_face": "O to 1 Ru", "bonds_to_the_slab_Å": {"O1–Ru(s)": [2.36]}, "own_bonds_Å": {"O1–H2": 0.98, "O1–H3": 0.98}, "bader_charge_e": -0.02, "bader_charges_e": {"O1": -1.11, "H2": 0.54, "H3": 0.55}, "work_function_eV": {"the_layer_alone": 3.76, "with_it": 3.7}, "wavenumbers_cm-1": "86 142 191 202 469 499 1520 3418 3496", "to_the_nearest_spectators_Å": ["H3–H(l) 2.41", "O1–H(l) 2.54", "H3–H(l) 2.98"], "structure_Å": "O1 0.00 0.00 2.25; H2 0.70 -0.70 2.25; H3 -0.85 -0.50 2.26; Ru(s) -0.02 0.07 -0.11; H(l) -0.75 -2.88 2.61; H(l) -0.31 2.52 2.30; H(l) -3.80 -0.55 2.67"}, "notes": ["Some of the clean face's values are from a cell of another width."], "run_times": ["a search for a fragment's layers with the learned potential PET-MAD (244 atoms): 4,527 s on 16 vCPUs (AMD EPYC).", "anneals by molecular dynamics, and relaxations with a learned potential, and not DFT (148 atoms): 138 s on one shared H100.", "relaxations with a learned potential, and not DFT, 2 runs (148 to 151 atoms): 2 s each on one shared H100.", "rev-vdW-DF2 relaxation of a slab in our DFT code, 8 runs (148 to 151 atoms): 472 to 1,689 s each on 16 vCPUs (AMD EPYC, Intel Xeon).", "rev-vdW-DF2 single point on a slab in our DFT code, with a search for lower electronic states, 4 runs (148 to 151 atoms): 71 to 922 s each on 16 vCPUs (AMD EPYC).", "a search for a fragment's poses with the learned potential PET-MAD (103 atoms): 114 s on 16 vCPUs (AMD EPYC).", "a search for a fragment's poses among spectators with the learned potential PET-MAD (151 atoms): 648 s on 16 vCPUs (AMD EPYC).", "r²SCAN+rVV10 single point on a slab in our DFT code, with a search for lower electronic states, 2 runs (148 to 151 atoms): 371 to 504 s each on 16 vCPUs (AMD EPYC).", "optB88-vdW single point on a slab in our DFT code, with a search for lower electronic states, 2 runs (148 to 151 atoms): 160 to 475 s each on 16 vCPUs (AMD EPYC).", "RPBE single point on a slab in our DFT code, with a search for lower electronic states, 2 runs (148 to 151 atoms): 92 to 97 s each on 16 vCPUs (AMD EPYC).", "rev-vdW-DF2 force constants of an adsorbate by finite differences in our DFT code (151 atoms): 975 s on 16 vCPUs (Intel Xeon)."]}